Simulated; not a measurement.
{"formula": "AgInS2", "space_group": "Pna2_1", "property": "point defect", "of": {"defect": "F on S's site", "site": ["S", "4a", 0.0892, 0.1285, 0.3786]}, "method": {"name": "HSE06 supercell at one k-point, with the atoms held where r²SCAN left them after a search in PBEsol, and corrected for its size", "program": "VASP 6.6.1, with our DFT code for the band gap and the permittivities, and pydefect 0.10.1 for the correction", "known_error": "Twenty donors' levels were 0.13 eV from measured ones on average, but the eight deeper than 0.1 eV were 0.3 off and the worst 1.2."}, "notes": ["Only the nearest neighbours are listed, so longer bonds may be left out.", "A shallow level's depth isn't the hybrid's own, since the model takes its mass and permittivity from the study in r²SCAN.", "The remaining notes are on the crystal's structure and ground state.", "r²SCAN puts Cu's and Ag's filled d levels too high, so such a compound's gap is typically 0.6 to 1.1 eV too narrow, and can close."], "caution": "Some of these results are doubtful; see the notes after them.", "structure": {"cell": {"a": 7.049, "b": 8.297, "c": 6.744}, "sites": [["Ag", "4a", 0.0883, 0.124, 0], ["In", "4a", 0.0771, 0.6258, -0.0046], ["S", "4a", 0.0719, 0.6217, 0.3637], ["S", "4a", 0.0892, 0.1285, 0.3786]], "relaxed_in": "r²SCAN", "starting_structure": "a measured one from the Crystallography Open Database"}, "values": {"host_band_gap_eV": 1.6, "stable_charges": [1, 0], "transition_levels": [{"charges": "+1/0", "above_valence_band_eV": 1.58, "below_conduction_band_eV": 0.02, "kind": "shallow donor"}]}, "ground_state": {"method": "r²SCAN", "program": "our DFT code", "energy_above_hull_meV_per_atom": 0, "magnetic_order": "none"}, "notes_on_the_results": {"notes": ["Charges from +1 to −1 were calculated, in a supercell of 48 atoms whose images lie 9.8 Å apart. There, at one mean-value k-point, away from Γ, VASP relaxed ten defect structures with PBEsol, and then, with r²SCAN, the best at each charge that the defect held. A relaxation stops, often at its first step in the second functional, once it is predicted to gain under 4 meV more in the first or 8 meV in the second, and that gain is counted. One that runs out of steps may have up to 50 meV left. The size correction (after Kumagai and Oba) uses a static permittivity of 9.1 to 9.7 by axis. Of two sites it is on the one that is lowest at a charge of +1, by 0.05 eV in PBEsol. Its other charges were started only there, and on another site its levels may differ.", "VASP then ran HSE06 on three of the defect's structures and on the perfect cell, with the atoms held. Those are the states that were stable in r²SCAN or might become so, and the hybrid hasn't tested any other charge. The valence-band top is the perfect cell's highest level, moved by r²SCAN's step from its k-point to the true top, and the gap of 1.6 eV is HSE06's by our DFT code.", "As the Fermi level rises through the gap, the defect's charge goes from +1 to 0. (+1/0) is shallow: no deeper state of its electron was found, and a hydrogen-like model with a calculated band mass of 0.16 free-electron masses binds it by roughly 0.024 eV. No negative state was found to be stable in the gap (though the crossing (+1/−1) lies only 0.07 eV inside the conduction band).", "Counting from the valence-band top, the study from r²SCAN's energies, in the same gap, has (+1/−1) at 1.52 eV.", "At a charge of +1, it has 2 In at 2.16 Å, where S had 2 In at 2.48 Å and 2 Ag at 2.56 Å (of which 2 Ag are now 3.59 to 3.85 Å away), and lies 0.8 Å off the site.", "Another form of this crystal is 1 meV per atom lower, so this one may be unstable to a distortion that this supercell can't hold."]}, "run_times": {"this_property": ["Our DFT code, r²SCAN single point (16 atoms, 36 k-points): 14 s on 4 vCPUs (AMD EPYC).", "Our DFT code, HSE06 single point (16 atoms, 54 k-points): 3.7 min on 16 vCPUs (AMD EPYC).", "Our DFT code, r²SCAN single point with band energies (16 atoms, 54 k-points, bands at 4 k-points): 22 s on 4 vCPUs (AMD EPYC).", "Our DFT code, r²SCAN DFPT Γ-point phonons, permittivity and Born charges with their ground state (16 atoms, 72 k-points, 294-point k-mesh for the density and further k-points of its own for the field's response): 3.9 min on 16 vCPUs (AMD EPYC).", "pydefect, finite-size charge corrections, 14 runs: 2 to 3 s each on 4 vCPUs, summing to 31 s.", "Its runs, timed or not, include those on the perfect crystal, and the semilocal search for the defect's structures."]}}